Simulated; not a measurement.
{"series": "ScBr3* → ScBr2* + Br* on Al₃Sc(111)", "what_changes": "the layer that covers the face", "about": "These values are gathered from the members' own records, and the series may have further members that aren't given here. A pair of members is compared in the methods that have both. The methods disagree on it if two put it in opposite orders, each by more than any stated margin, and it's otherwise too close to tell if one is within that margin. Signs are counted likewise. A percentage is null where the mean size is within the margin. Agreement between methods doesn't show that they're right.", "quantities": [{"quantity": "the top above the free molecule, in eV", "methods_and_checks": ["Plane-wave PAW DFT. rev-vdW-DF2 made the structures and vibrations, from starts that learned potentials proposed, and r²SCAN+rVV10, optB88-vdW and RPBE are single points on those structures. optB88-vdW is close kin to rev-vdW-DF2, so their agreement shows little. RPBE has no dispersion, so it binds large fragments too weakly, to the slab and to each other. A star marks what is adsorbed. Energies are electronic, with no zero-point energy unless they say so. PET-MAD ran with D3 dispersion. A covered cell keeps its whole layer, and no barrier to getting through that is counted. Against 15 barriers of small molecules on Ru, Rh, Ir and NiAl, derived from measurements (three are those of functionals that match molecular beams, one of them RPBE), the mean absolute error was 0.41 eV (46% of the mean size) in rev-vdW-DF2, 0.50 (55%) in r²SCAN+rVV10, 0.35 (39%) in optB88-vdW and 0.16 (18%) in RPBE. On average rev-vdW-DF2 put the 7 from the gas 0.56 eV (77%) too low, the 5 splittings on the surface 0.29 eV (31%) too low and the 3 recombinations 0.28 eV (22%) too high. In rev-vdW-DF2, 29 differences between them of over 0.2 eV (0.87 on average) were 58% off, and 86% had the right sign. So rev-vdW-DF2 missed our pass mark (0.2 eV and 25%, with differences under 50% off and 85% right in sign). RPBE met it. Trends between faces are barely tested. No measured case had a halogen, a precursor or a large ligand, or was on Mo or a silicide. That check is of clean faces. Among spectators only two values were checked, water's binding among O on Ru and CO's barrier to burning among O on Rh (with 0.44 of a layer, against the measured 0.5), and the mean absolute error was 0.18 eV (20% of the mean size) in rev-vdW-DF2, 0.33 (37%) in r²SCAN+rVV10, 0.18 (21%) in optB88-vdW and 0.27 (30%) in RPBE. These are too few for a pass."], "members": [{"member": "none", "r²SCAN+rVV10": -2.49, "optB88-vdW": -2.48, "RPBE": -1.22}, {"member": "CH3CH(CH2)CH3*, 4 in the cell, or 3.4 a nm² (CH3CH(CH2)CH3 is isobutyl, C4H9)", "note": "Its own record lists doubts. ", "rev-vdW-DF2": -0.83, "r²SCAN+rVV10": -1.05, "optB88-vdW": -0.97, "RPBE": 1.6}, {"member": "C2H5*, 6 in the cell, or 5.2 a nm²", "note": "Its own record lists doubts. ", "rev-vdW-DF2": -0.48, "r²SCAN+rVV10": -0.63, "optB88-vdW": -0.56, "RPBE": 1.53}, {"member": "CH3*, 10 in the cell, or 8.6 a nm²", "note": "Its own record lists doubts.", "rev-vdW-DF2": 0.27, "r²SCAN+rVV10": 0.19, "optB88-vdW": 0.17, "RPBE": 1.9}, {"member": "H*, 12 in the cell, or 10.3 a nm²", "note": "In DFT a rough band between a minimum of the reactants and one of the products showed no saddle above both, so the top is the highest minimum on it. Its own record lists doubts.", "rev-vdW-DF2": -1.56, "r²SCAN+rVV10": -1.56, "optB88-vdW": -1.73, "RPBE": -0.33}, {"member": "Sc*, 12 in the cell, or 10.3 a nm²", "note": "Its own record lists doubts.", "rev-vdW-DF2": -3.99, "r²SCAN+rVV10": -4.22, "optB88-vdW": -4.13, "RPBE": -2.98}, {"member": "Al*, 19 in the cell, or 16.4 a nm²", "note": "Its own record lists doubts.", "rev-vdW-DF2": -1.89, "r²SCAN+rVV10": -1.96, "optB88-vdW": -1.93, "RPBE": -0.91}]}]}